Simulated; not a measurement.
{"formula": "InTe2", "space_group": "Cmcm", "property": "plasma frequency and Fermi velocity", "method": {"name": "r²SCAN+rVV10", "program": "The DFT code and BoltzTraP2 26.3.1", "known_error": "In our tests on 28 metals, its plasma frequencies missed the measured ones by 13% in the median and were mostly too high, most of all in the magnets Fe and FeSn, at 1.7 and 2.6 times the measured."}, "notes": ["BoltzTraP2 interpolated the bands from 509 irreducible k-points. The sums over the Fermi surface are at 300 K, without spin–orbit coupling. The plasma frequency is Drude's, unscreened. All electrons are taken to have one mean free path λ, which isn't calculated. Correlations that make electrons heavier are left out."], "values": {"plasma_frequency_eV": 3.49, "rms_fermi_velocity_1e5_m_per_s": 7.57, "resistivity_times_mean_free_path_1e-16_ohm_m2": 37.4, "lowest_plasma_frequency_eV": 1.57, "highest_plasma_frequency_eV": 5.39, "resistivity_times_mean_free_path_along_best_axis_1e-16_ohm_m2": 19.7, "resistivity_times_mean_free_path_along_worst_axis_1e-16_ohm_m2": 90.5}, "structure": {"cell": {"a": 4.268, "b": 14.565, "c": 5.943}, "sites": [["In", "4c", 0, 0.1635, 0.25], ["Te", "4c", 0, 0.5165, 0.25], ["Te", "4c", 0, 0.8053, 0.25]], "relaxed_in": "r²SCAN+rVV10", "starting_structure": "a calculated one from the Alexandria database"}, "ground_state": {"method": "r²SCAN+rVV10", "program": "dft", "energy_above_hull_meV_per_atom": 67, "magnetic_order": "none"}, "notes_on_the_results": {"notes": ["The plasma frequency is 5.39 eV along c, 2.24 along a and 1.57 along b, with a root mean square of 3.49. On their own k-mesh, these sums have 0.25 states per eV and atom at the Fermi level.", "The resistivity times λ is 19.7 × 10⁻¹⁶ Ω m² along c, 54.4 along a and 90.5 along b, with a harmonic mean of 37.4."]}, "run_times": {"this_property": ["r²SCAN+rVV10 single point with band energies (6 atoms, 240 k-points, bands at 83 k-points): 20 s on 4 vCPUs (AMD EPYC).", "r²SCAN+rVV10 single point with band energies, 4 runs (6 atoms, 240 k-points): from 9 s (bands at 320 k-points) to 12 s (bands at 509 k-points) on 16 vCPUs (AMD EPYC), summing to 41 s.", "BoltzTraP2, band interpolation and Boltzmann transport, 3 runs (6 atoms, 4 bands): from 5 s (83 irreducible k-points) to 7 s (509 irreducible k-points) on 4 vCPUs (AMD EPYC), summing to 18 s.", "Together these used 13 vCPU-minutes."]}}